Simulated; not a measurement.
{"formula": "Mg8Pt2Au", "space_group": "Immm", "property": "Bader charges", "method": {"name": "r²SCAN, with Bader's analysis of the density", "program": "our DFT code", "known_error": "In our tests on over 100 crystals, our DFT code's and VASP's mean charges of an element differed by 0.01 e in the median, and by about 0.3 e at most, in perchlorates, where our DFT code's match a calculation with all the electrons."}, "notes": ["Sites are numbered by element in the order of the structure's list, and are given only where an element's atoms differ by 0.05 e or more.", "A Bader charge is not an oxidation state: in a salt it's usually smaller, and in an alloy it also counts how the atoms share the space.", "Our own script averages the atoms' charges, and gives any maximum of the density on a bond between two like atoms of a non-metal or metalloid to those atoms.", "Electrons between the atoms, as in an electride, count as an atom's unless the density has a maximum there.", "The values leave out spin–orbit coupling."], "structure": {"cell": {"a": 4.404, "b": 7.261, "c": 12.701}, "sites": [["Mg", "4g", 0, 0.3087, 0], ["Mg", "4i", 0, 0, 0.1489], ["Mg", "8l", 0, 0.2186, 0.3398], ["Pt", "4j", 0.5, 0, 0.3117], ["Au", "2b", 0, 0.5, 0.5]], "relaxed_in": "r²SCAN", "starting_structure": "a calculated one from the Alexandria database"}, "values": {"mean_charges_e": {"Mg": 1.5, "Pt": -4.13, "Au": -3.71}, "charges_of_unlike_sites_e": {"Mg1": 1.45, "Mg2": 1.49, "Mg3": 1.52}, "mean_basin_volumes_Å3": {"Mg": 6.9, "Pt": 49.5, "Au": 49.1}}, "ground_state": {"method": "r²SCAN", "program": "our DFT code", "energy_above_hull_meV_per_atom": 29, "magnetic_order": "none"}, "run_times": {"this_property": ["Our DFT code, r²SCAN single point with Bader charges (11 atoms, 480 k-points): 56 s on 4 vCPUs (Intel Xeon)."]}}